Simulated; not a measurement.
{"formula": "NaLiZn3O4", "space_group": "Cm", "property": "relaxed structure and formation energy", "method": {"name": "r²SCAN", "program": "dft", "known_error": "On oxides and halides in our tests, it missed measured formation enthalpies by 0.07 eV per atom and volumes by 1% on average. Its competing phases and elements may have used any of our builds. Put on one zero, their energies agreed within 0.13 meV per atom in nine of ten, but about one magnetic run in fifty ended in another state."}, "notes": ["A learned potential took the relaxation's first steps, and DFT finished it. No distortion of lower symmetry was looked for, except any that an order of spins or orbitals brings, so the crystal may be unstable against one.", "The hull is built from a list of measured and predicted phases of these elements, in the same method. Most of those were relaxed by a learned potential and then loosely by DFT, which in a few left the potential's cell as it was.", "A label such as Zn1 counts that element's sites, in the structure's order.", "The formation energy is relative to bcc Na, bcc Li, hcp Zn and O₂ molecules.", "Our list of phases has no other structure of this formula, so none was compared.", "The gap of an oxide of Zn, Cd, In or tetravalent Sn in r²SCAN is often half the real one."], "structure": {"cell": {"a": 10.707, "b": 3.242, "c": 7.788, "beta": 130.87}, "sites": [["Na", "2a", 0, 0, 0], ["Li", "2a", 0.4339, 0, 0.6472], ["Zn", "2a", 0.1682, 0, 0.8072], ["Zn", "2a", 0.7015, 0, 0.4865], ["Zn", "2a", 0.8796, 0, 0.2458], ["O", "2a", 0.2722, 0, 0.6814], ["O", "2a", 0.4758, 0, 0.2124], ["O", "2a", 0.6535, 0, 0.9393], ["O", "2a", 0.9025, 0, 0.5111]], "relaxed_in": "r²SCAN", "before_relaxation": {"source": "a calculated one, made by putting other elements into a structure from the Materials Project or the Crystallography Open Database and relaxing it with the learned potential PET-OMat", "space_group": "Cm", "cell": {"a": 10.856, "b": 3.297, "c": 7.931, "beta": 130.79}, "sites": [["Na", "2a", 0, 0, 0], ["Li", "2a", 0.4318, 0, 0.6421], ["Zn", "2a", 0.1652, 0, 0.8019], ["Zn", "2a", 0.6999, 0, 0.486], ["Zn", "2a", 0.8771, 0, 0.2422], ["O", "2a", 0.2722, 0, 0.68], ["O", "2a", 0.4754, 0, 0.2113], ["O", "2a", 0.652, 0, 0.9347], ["O", "2a", 0.9001, 0, 0.5069]]}}, "values": {"formation_energy_eV_per_atom": -1.672, "energy_above_hull_meV_per_atom": 10, "cohesive_energy_eV_per_atom": 3.72, "band_gap_eV": 1.94, "gap_is_direct": true, "least_direct_gap_eV": 1.94, "density_g_per_cm3": 4.71, "volume_Å3_per_atom": 11.36, "magnetic_order": "none", "dimensions_of_bonding": 3, "is_polar": true, "nearest_neighbours_Å": {"Li–O": 1.84, "Zn–O": 1.91, "Na–O": 2.45}, "neighbours": {"Na": "6 O (2 at 2.45, 2 at 2.56 and 2 at 2.61 Å) [NaO₆ trigonal prism]", "Li": "4 O (2 at 1.84 and 2 at 1.92 Å) [LiO₄ tetrahedron, angles 104 to 123°]", "Zn1": "5 O (4 at 1.91 to 2.20 and 1 at 2.68 Å) and 2 Li at 2.53 Å [distorted ZnO₅ trigonal bipyramid]", "Zn2 and Zn3": "4 O at 1.91 to 2.03 Å [ZnO₄ tetrahedron, angles 94 to 126°]", "O1 and O3": "3 Zn at 1.91 to 2.00 Å, 1 Li at 1.92 Å and 2 Na at 2.56 to 2.61 Å", "O2": "4 Zn (1 at 1.91, 2 at 2.03 and 1 at 2.68 Å) and 2 Na at 2.45 Å", "O4": "2 Li at 1.84 Å and 3 Zn (1 at 1.91, 1 at 2.03 and 1 at 2.20 Å)"}, "shortest_distances_of_other_pairs_Å": {"Li–Zn": 2.51, "Na–Li": 2.85, "Na–Zn": 2.92, "Zn–Zn": 3.05, "Na–Na": 3.24, "Li–Li": 3.24}, "lowest_mixture_of_other_formulas": [{"formula": "NaLiZnO2", "space_group": "P3m1", "share_of_atoms": 0.556, "formation_energy_eV_per_atom": -1.719, "structure_is_from": "OQMD"}, {"formula": "ZnO", "space_group": "P6_3mc", "share_of_atoms": 0.444, "formation_energy_eV_per_atom": -1.636, "structure_is_from": "the Materials Project"}], "energy_above_that_mixture_meV_per_atom": 10}, "notes_on_the_results": {"notes": ["Through its 6 O, Na shares faces with 2 Na, edges with 2 Li and 5 Zn, and corners with 10 Zn. Through its 4 O, Li shares edges with 2 Na and 4 Zn, and corners with 2 Li (Li–O–Li 123°) and 4 Zn. Through its 5 O, Zn1 shares edges with 3 Na, 2 Li and 2 Zn, and corners with 2 Na, 1 Li and 7 Zn (Zn–O–Zn 107 to 175°). Through its 4 O, Zn2 shares edges with 1 Na and 2 Li, and corners with 4 Na and 9 Zn (Zn–O–Zn 104 to 175°). Through its 4 O, Zn3 shares edges with 1 Na and 2 Zn, and corners with 4 Na, 3 Li and 6 Zn (Zn–O–Zn 104 to 121°).", "No moments survive from a start with parallel spins.", "The band gap is direct, at Γ."]}, "run_times": {"relaxation_and_ground_state": ["The learned potential PET-MAD, first guess at the structure, which DFT may not use (9 atoms): 15 s on 4 vCPUs (Intel Xeon).", "r²SCAN single point, 2 runs (9 atoms): 10 s (108 k-points, spin-polarised) and 13 s (375 k-points) on 4 vCPUs (AMD EPYC).", "r²SCAN relaxation (9 atoms, 108 k-points, 4 steps): 9 s on 4 vCPUs (AMD EPYC).", "r²SCAN single point with band energies, 2 runs (9 atoms, 108 k-points): 10 s (bands at 5 k-points) and 14 s (bands at 168 k-points) on 4 vCPUs.", "Together these used 4.7 vCPU-minutes."]}}